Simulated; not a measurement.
{"series": "the step H in the O vacancy + H on a nearby anion → the vacancy + H₂, in a cell of charge +2, at the O vacancy of orthorhombic Hf₀.₅Zr₀.₅O₂ in a stack of orthorhombic Hf₀.₅Zr₀.₅O₂(100) on amorphous SiO₂, by its depth at interface 1, orthorhombic Hf₀.₅Zr₀.₅O₂(100) under amorphous SiO₂", "what_changes": "its depth, and with it the local bonds and strain, which differ from site to site", "about": "These values are gathered from the members' own records, and the series may have further members that aren't given here. A pair of members is compared in the methods that have both. The methods disagree on it if two put it in opposite orders, each by more than any stated margin, and it's otherwise too close to tell if one is within that margin. Signs are counted likewise. A percentage is null where the mean size is within the margin. Agreement between methods doesn't show that they're right.", "quantities": [{"quantity": "the barrier from the start, in eV", "methods_and_checks": ["Plane-wave PAW DFT, with waves that fade out about a cutoff of 510 eV and end at 561, the one k-point (¼, ¼, ¼) and 0.01 eV of Gaussian smearing. A learned potential proposed each route, and r²SCAN and HSE06 each relaxed its ends and its elastic band, unless a member's note says otherwise. The other hybrids are single points on HSE06's path, and the other functionals on r²SCAN's. Each member has its own lowest route, so the partner atoms can differ, as well as what the series changes. A route has a start and an end. Each is this route's own local minimum, with the reactants or the products side by side, and their lowest form can lie well under it. Against 10 measured activation energies of H₂'s reaction with dangling bonds and of the H's loss, with zero-point terms, HSE06 was 0.35 eV off on average (16% of their size). That missed our marks, but beat predicting no change between like cases. The others' mean misses were: HISS 0.36 eV (17%), r²SCAN 0.39 eV (18%). At the Si and Ge of a channel, its barriers counted from H₂ in the gas were on average 0.33 eV too low (21%), and its energies to free an H atom 0.48 eV too high (18%). Some of the measured barriers count from H₂ dissolved in the oxide, which could move that first error by 0.1 eV (6%) either way. Those are all in Si, SiGe, SiC or SiO₂, and no other material's, passivant's or step's energy was checked."], "members": [{"member": "at a depth of 0.7 Å (O137, which was bonded to one Hf and one Zr)", "note": "The two paths differ in whether Hf49–H263 changes, so some of the functionals' spread may come from that.", "HSE06": 1.12, "HISS": 1.26, "r²SCAN": 1.04}, {"member": "at a depth of 1.8 Å (O121, which was bonded to two Hf and one Zr)", "note": "In HSE06 O243 has left its own site at the end, and lies 0.1 Å from the vacancy's. So the vacancy has moved, and the energies that use the end include that move. In HSE06 and r²SCAN an atom over 5 Å away moves by over 0.4 Å between the ends, so the energies may include a change in the stack itself. In r²SCAN another route's start, with the reactants placed otherwise, lies 1.06 eV under this one's, so the barrier from there is that much higher. The two paths differ in whether Hf49–O106 changes, so some of the functionals' spread may come from that.", "HSE06": 0.34, "HISS": 0.4, "r²SCAN": 0.25}, {"member": "at a depth of 3.0 Å (O98, which was bonded to two Hf and two Zr)", "note": "In r²SCAN another route's start, with the reactants placed otherwise, lies 0.22 eV under this one's, so the barrier from there is that much higher. The two paths differ in whether Zr42–O118 changes, so some of the functionals' spread may come from that.", "HSE06": 0.59, "HISS": 0.63, "r²SCAN": 0.48}, {"member": "at a depth of 5.9 Å (O57, which was bonded to two Zr and one Hf)", "note": "In r²SCAN another route's start, with the reactants placed otherwise, lies 0.07 eV under this one's, so the barrier from there is that much higher.", "HSE06": 0.96, "HISS": 1.05, "r²SCAN": 0.86}], "agreement": {"margin": 0.05, "all methods": {"on_each_member's_sign": {"agree": 4, "disagree": 0}, "on_each_pair's_order": {"agree": 6, "disagree": 0}}, "HISS against HSE06": {"on_each_member's_sign": {"agree": 4, "disagree": 0}, "on_each_pair's_order": {"agree": 6, "disagree": 0}, "mean_difference": 0.0825, "mean_absolute_difference_as_percent_of_the_mean_size": 11.0, "mean_absolute_difference_in_changes_between_members_as_percent_of_their_mean_size": 12.2}, "r²SCAN against HSE06": {"on_each_member's_sign": {"agree": 4, "disagree": 0}, "on_each_pair's_order": {"agree": 6, "disagree": 0}, "mean_difference": -0.095, "mean_absolute_difference_as_percent_of_the_mean_size": 12.6, "mean_absolute_difference_in_changes_between_members_as_percent_of_their_mean_size": 3.7}}}, {"quantity": "the reverse barrier, in eV", "methods_and_checks": ["Plane-wave PAW DFT, with waves that fade out about a cutoff of 510 eV and end at 561, the one k-point (¼, ¼, ¼) and 0.01 eV of Gaussian smearing. A learned potential proposed each route, and r²SCAN and HSE06 each relaxed its ends and its elastic band, unless a member's note says otherwise. The other hybrids are single points on HSE06's path, and the other functionals on r²SCAN's. Each member has its own lowest route, so the partner atoms can differ, as well as what the series changes. A route has a start and an end. Each is this route's own local minimum, with the reactants or the products side by side, and their lowest form can lie well under it. Against 10 measured activation energies of H₂'s reaction with dangling bonds and of the H's loss, with zero-point terms, HSE06 was 0.35 eV off on average (16% of their size). That missed our marks, but beat predicting no change between like cases. The others' mean misses were: HISS 0.36 eV (17%), r²SCAN 0.39 eV (18%). At the Si and Ge of a channel, its barriers counted from H₂ in the gas were on average 0.33 eV too low (21%), and its energies to free an H atom 0.48 eV too high (18%). Some of the measured barriers count from H₂ dissolved in the oxide, which could move that first error by 0.1 eV (6%) either way. Those are all in Si, SiGe, SiC or SiO₂, and no other material's, passivant's or step's energy was checked."], "members": [{"member": "at a depth of 0.7 Å (O137, which was bonded to one Hf and one Zr)", "note": "The two paths differ in whether Hf49–H263 changes, so some of the functionals' spread may come from that.", "HSE06": 0.26, "HISS": 0.3, "r²SCAN": 0.26}, {"member": "at a depth of 1.8 Å (O121, which was bonded to two Hf and one Zr)", "note": "In HSE06 O243 has left its own site at the end, and lies 0.1 Å from the vacancy's. So the vacancy has moved, and the energies that use the end include that move. In HSE06 and r²SCAN an atom over 5 Å away moves by over 0.4 Å between the ends, so the energies may include a change in the stack itself. In r²SCAN another route's start, with the reactants placed otherwise, lies 1.06 eV under this one's, so the barrier from there is that much higher. The two paths differ in whether Hf49–O106 changes, so some of the functionals' spread may come from that.", "HSE06": 3.21, "HISS": 3.5, "r²SCAN": 3.21}, {"member": "at a depth of 3.0 Å (O98, which was bonded to two Hf and two Zr)", "note": "In r²SCAN another route's start, with the reactants placed otherwise, lies 0.22 eV under this one's, so the barrier from there is that much higher. The two paths differ in whether Zr42–O118 changes, so some of the functionals' spread may come from that.", "HSE06": 0.35, "HISS": 0.44, "r²SCAN": 0.36}, {"member": "at a depth of 5.9 Å (O57, which was bonded to two Zr and one Hf)", "note": "In r²SCAN another route's start, with the reactants placed otherwise, lies 0.07 eV under this one's, so the barrier from there is that much higher.", "HSE06": 0.11, "HISS": 0.15, "r²SCAN": 0.12}], "agreement": {"margin": 0.05, "all methods": {"on_each_member's_sign": {"agree": 4, "disagree": 0}, "on_each_pair's_order": {"agree": 6, "disagree": 0}}, "HISS against HSE06": {"on_each_member's_sign": {"agree": 4, "disagree": 0}, "on_each_pair's_order": {"agree": 6, "disagree": 0}, "mean_difference": 0.115, "mean_absolute_difference_as_percent_of_the_mean_size": 11.7, "mean_absolute_difference_in_changes_between_members_as_percent_of_their_mean_size": 8.5}, "r²SCAN against HSE06": {"on_each_member's_sign": {"agree": 4, "disagree": 0}, "on_each_pair's_order": {"agree": 6, "disagree": 0}, "mean_difference": 0.005, "mean_absolute_difference_as_percent_of_the_mean_size": 0.5, "mean_absolute_difference_in_changes_between_members_as_percent_of_their_mean_size": 0.4}}}, {"quantity": "the reaction energy, in eV", "methods_and_checks": ["Plane-wave PAW DFT, with waves that fade out about a cutoff of 510 eV and end at 561, the one k-point (¼, ¼, ¼) and 0.01 eV of Gaussian smearing. A learned potential proposed each route, and r²SCAN and HSE06 each relaxed its ends and its elastic band, unless a member's note says otherwise. The other hybrids are single points on HSE06's path, and the other functionals on r²SCAN's. Each member has its own lowest route, so the partner atoms can differ, as well as what the series changes. A route has a start and an end. Each is this route's own local minimum, with the reactants or the products side by side, and their lowest form can lie well under it. Against 10 measured activation energies of H₂'s reaction with dangling bonds and of the H's loss, with zero-point terms, HSE06 was 0.35 eV off on average (16% of their size). That missed our marks, but beat predicting no change between like cases. The others' mean misses were: HISS 0.36 eV (17%), r²SCAN 0.39 eV (18%). At the Si and Ge of a channel, its barriers counted from H₂ in the gas were on average 0.33 eV too low (21%), and its energies to free an H atom 0.48 eV too high (18%). Some of the measured barriers count from H₂ dissolved in the oxide, which could move that first error by 0.1 eV (6%) either way. Those are all in Si, SiGe, SiC or SiO₂, and no other material's, passivant's or step's energy was checked."], "members": [{"member": "at a depth of 0.7 Å (O137, which was bonded to one Hf and one Zr)", "note": "The two paths differ in whether Hf49–H263 changes, so some of the functionals' spread may come from that.", "HSE06": 0.86, "HISS": 0.96, "r²SCAN": 0.78}, {"member": "at a depth of 1.8 Å (O121, which was bonded to two Hf and one Zr)", "note": "In HSE06 O243 has left its own site at the end, and lies 0.1 Å from the vacancy's. So the vacancy has moved, and the energies that use the end include that move. In HSE06 and r²SCAN an atom over 5 Å away moves by over 0.4 Å between the ends, so the energies may include a change in the stack itself. In r²SCAN another route's start, with the reactants placed otherwise, lies 1.06 eV under this one's, so the barrier from there is that much higher. The two paths differ in whether Hf49–O106 changes, so some of the functionals' spread may come from that.", "HSE06": -2.87, "HISS": -3.1, "r²SCAN": -2.96}, {"member": "at a depth of 3.0 Å (O98, which was bonded to two Hf and two Zr)", "note": "In r²SCAN another route's start, with the reactants placed otherwise, lies 0.22 eV under this one's, so the barrier from there is that much higher. The two paths differ in whether Zr42–O118 changes, so some of the functionals' spread may come from that.", "HSE06": 0.24, "HISS": 0.2, "r²SCAN": 0.11}, {"member": "at a depth of 5.9 Å (O57, which was bonded to two Zr and one Hf)", "note": "In r²SCAN another route's start, with the reactants placed otherwise, lies 0.07 eV under this one's, so the barrier from there is that much higher.", "HSE06": 0.85, "HISS": 0.9, "r²SCAN": 0.73}], "agreement": {"margin": 0.05, "all methods": {"on_each_member's_sign": {"agree": 4, "disagree": 0}, "on_each_pair's_order": {"agree": 5, "disagree": 0, "too_close_to_tell": 1}}, "HISS against HSE06": {"on_each_member's_sign": {"agree": 4, "disagree": 0}, "on_each_pair's_order": {"agree": 5, "disagree": 0, "too_close_to_tell": 1}, "mean_difference": -0.03, "mean_absolute_difference_as_percent_of_the_mean_size": 8.7, "mean_absolute_difference_in_changes_between_members_as_percent_of_their_mean_size": 9.2}, "r²SCAN against HSE06": {"on_each_member's_sign": {"agree": 4, "disagree": 0}, "on_each_pair's_order": {"agree": 5, "disagree": 0, "too_close_to_tell": 1}, "mean_difference": -0.105, "mean_absolute_difference_as_percent_of_the_mean_size": 8.7, "mean_absolute_difference_in_changes_between_members_as_percent_of_their_mean_size": 1.5}}}]}